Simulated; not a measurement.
{"formula": "Cd4TeSeS2", "space_group": "I-42m", "property": "Bader charges", "method": {"name": "r²SCAN+rVV10, with Bader's analysis of the density", "program": "our DFT code", "known_error": "In our tests on over 100 crystals, our DFT code's and VASP's mean charges of an element differed by 0.01 e in the median, and by about 0.3 e at most, in perchlorates, where our DFT code's match a calculation with all the electrons."}, "notes": ["A Bader charge is not an oxidation state: in a salt it's usually smaller, and in an alloy it also counts how the atoms share the space.", "Our own script averages the atoms' charges, and gives any maximum of the density on a bond between two like atoms of a non-metal or metalloid to those atoms.", "The values leave out spin–orbit coupling.", "The remaining notes are on the crystal's structure and ground state.", "Without spin–orbit coupling, a narrow gap in r²SCAN+rVV10 of a compound of Sb, Te, Hg or Tl can be too wide as well as too narrow.", "With spin–orbit coupling a gap in r²SCAN+rVV10 is usually too narrow, so it needn't be nearer the real one than the gap without."], "values": {"mean_charges_e": {"Cd": 0.82, "Te": -0.61, "Se": -0.82, "S": -0.93}, "mean_basin_volumes_Å3": {"Cd": 21.9, "Te": 42.2, "Se": 34.1, "S": 30.4}}, "structure": {"cell": {"a": 6.09, "c": 12.104}, "sites": [["Cd", "8i", 0.2392, 0.2392, 0.3644], ["Te", "2a", 0, 0, 0], ["Se", "2b", 0, 0, 0.5], ["S", "4d", 0, 0.5, 0.25]], "relaxed_in": "r²SCAN+rVV10", "starting_structure": "a calculated one from the Alexandria database"}, "ground_state": {"method": "r²SCAN+rVV10", "program": "our DFT code", "energy_above_hull_meV_per_atom": 24, "magnetic_order": "none"}, "run_times": {"this_property": ["Our DFT code, r²SCAN+rVV10 single point with Bader charges (8 atoms, 200 k-points): 19 s on 4 vCPUs (AMD EPYC)."]}}